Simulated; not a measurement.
{"formula": "ZnS", "space_group": "F-43m", "property": "sound speeds, the Debye temperature, and rough estimates of the thermal conductivity", "method": {"name": "Christoffel's equation for sound, starting from the crystal as relaxed in r²SCAN+D3", "program": "dft", "run_in": "r²SCAN+D3", "by_quantity": ["Debye temperature, longitudinal speed of sound, transverse speed of sound: r²SCAN+D3, from the elastic constants"], "in_general": "The elastic constants, from strained cells in the ground state's own method, give the speeds and the Debye temperature. Cahill's model gives the conductivity of a glass, and Slack's formula a rough one for the crystal, with no scattering calculated and the anharmonicity guessed from Poisson's ratio. In our test on 51 measured crystals, with r²SCAN's elastic constants, Slack's was typically off by a factor of 2.6, either way. The ground state's own program gives the stresses. Our own scripts fit the elastic constants to them, and apply the published formulas."}, "structure": {"cell": {"a": 5.362}, "sites": [["Zn", "4a", 0, 0, 0], ["S", "4c", 0.25, 0.25, 0.25]], "relaxed_in": "r²SCAN+D3", "starting_structure": "a measured one from the Crystallography Open Database"}, "values": {"longitudinal_sound_speed_of_a_polycrystal_in_km/s": 5.55, "shear_sound_speed_of_a_polycrystal_in_km/s": 2.92, "Debye_mean_of_the_sound_speeds_in_km/s": 3.23, "highest_sound_speed_in_any_direction_in_km/s": 5.95, "lowest_sound_speed_in_any_direction_in_km/s": 2.26, "acoustic_impedance_of_a_polycrystal_in_MRayl": 23.3, "Debye_temperature_from_the_elastic_constants_in_K": 358, "least_lattice_thermal_conductivity_at_300_K_by_Cahill's_model_in_W/(m_K)": 0.79, "lattice_thermal_conductivity_at_300_K_by_Slack's_formula_in_W/(m_K)": 11.7}, "notes_on_the_results": {"notes": ["Sound, from the elastic constants by the DFT code's r²SCAN+D3: in a polycrystal 5.55 km/s lengthwise and 2.92 in shear, from a bulk modulus of 81.5 GPa, a shear modulus of 35.8 GPa and a density of 4.20 g/cm³. Its acoustic impedance is 23.3 MRayl.", "The three waves' speeds in km/s are 5.12, 3.47 and 3.47 along a. Over all directions they range from 2.26 to 5.95.", "Debye temperature: 358 K, from a mean speed of 3.23 km/s, which is over the single crystal's directions and weights the slowest waves most.", "Cahill's model gives 0.79 W/(m K) at 300 K for the conductivity that its lattice would have as a glass, which is roughly the least that it could have.", "Slack's formula gives 12 W/(m K) at 300 K, for 2 atoms in the primitive cell and a Grüneisen parameter of 1.83, which is only guessed from Poisson's ratio, 0.31. No scattering of phonons was calculated."]}, "run_times": {"this_calculation": ["r²SCAN+D3 relaxation in a fixed cell for the elastic constants, 2 runs (2 atoms, 8×8×8 k-mesh, 3 steps): 24 to 34 s each on 4 vCPUs (Intel Xeon)."]}}